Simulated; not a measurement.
{"series": "Cu adatoms on Rh(111), with a pseudomorphic cap beneath them", "what_changes": "the cap", "about": "These values are gathered from the members' own records, and the series may have further members that aren't given here. A pair of members is compared in the methods that have both. The methods disagree on it if two put it in opposite orders, each by more than any stated margin, and it's otherwise too close to tell if one is within that margin. Signs are counted likewise. A percentage is null where the mean size is within the margin. Agreement between methods doesn't show that they're right.", "quantities": [{"quantity": "barrier for hopping, in the easiest direction, in eV", "methods_and_checks": [{"for": ["none"], "about": "Plane-wave PAW in the DFT code. Sites and paths were searched on a learned potential that was corrected to each member's first method, and were converged in every semilocal one, while any hybrid's values are single points. A barrier for hopping is the highest saddle on the lowest route that was found from the adatom's lowest site to a copy of it, less that site's energy. On flat faces, mostly of metals, r²SCAN+rVV10's barriers have a median error of 26% against 87 measurements, which misses our mark of 20%."}, {"for": ["1 Co layer", "2 Co layers", "1 Cu layer", "2 Cu layers", "1 Ru layer", "2 Ru layers", "1 Ir layer", "2 Ir layers"], "about": "Plane-wave PAW in the DFT code. Sites and paths were searched on a learned potential that was corrected to each member's first method, and were converged in every semilocal one, while any hybrid's values are single points. A barrier for hopping is the highest saddle on the lowest route that was found from the adatom's lowest site to a copy of it, less that site's energy. On flat faces, mostly of metals, r²SCAN+rVV10's barriers have a median error of 26% against 87 measurements, which misses our mark of 20%. No strained, capped, alloyed or partly covered metal was among them."}], "members": [{"member": "none", "note": "Its own record lists a doubt.", "PBEsol": 0.121, "r²SCAN+rVV10": 0.12, "RPBE": 0.101}, {"member": "1 Co layer", "note": "Its own record lists a doubt, and the adatom is only metastable on the surface.", "PBEsol": 0.1, "r²SCAN+rVV10": 0.019, "RPBE": 0.073}, {"member": "2 Co layers", "note": "Its own record lists a doubt, and the adatom is only metastable on the surface.", "PBEsol": 0.08, "r²SCAN+rVV10": 0.119, "RPBE": 0.072}, {"member": "1 Cu layer", "note": "Its own record lists a doubt.", "PBEsol": 0.086, "r²SCAN+rVV10": 0.08, "RPBE": 0.076}, {"member": "2 Cu layers", "note": "Its own record lists a doubt.", "PBEsol": 0.055, "r²SCAN+rVV10": 0.053, "RPBE": 0.059}, {"member": "1 Ru layer", "note": "Its own record lists a doubt.", "PBEsol": 0.122, "r²SCAN+rVV10": 0.12, "RPBE": 0.099}, {"member": "2 Ru layers", "note": "Its own record lists a doubt.", "PBEsol": 0.115, "r²SCAN+rVV10": 0.114, "RPBE": 0.092}, {"member": "1 Ir layer", "note": "Its own record lists a doubt.", "PBEsol": 0.154, "r²SCAN+rVV10": 0.159, "RPBE": 0.132}, {"member": "2 Ir layers", "note": "Its own record lists a doubt.", "PBEsol": 0.153, "r²SCAN+rVV10": 0.157, "RPBE": 0.129}], "agreement": {"margin": 0.02, "all methods": {"on_each_member's_sign": {"agree": 8, "disagree": 0, "too_close_to_tell": 1}, "on_each_pair's_order": {"agree": 21, "disagree": 1, "too_close_to_tell": 14}}, "r²SCAN+rVV10 against PBEsol": {"on_each_member's_sign": {"agree": 8, "disagree": 0, "too_close_to_tell": 1}, "on_each_pair's_order": {"agree": 24, "disagree": 1, "too_close_to_tell": 11}, "mean_difference": -0.005, "mean_absolute_difference_as_percent_of_the_mean_size": 14.3, "mean_absolute_difference_in_changes_between_members_as_percent_of_their_mean_size": 74.3}, "RPBE against PBEsol": {"on_each_member's_sign": {"agree": 9, "disagree": 0}, "on_each_pair's_order": {"agree": 23, "disagree": 0, "too_close_to_tell": 13}, "mean_difference": -0.017, "mean_absolute_difference_as_percent_of_the_mean_size": 16.3, "mean_absolute_difference_in_changes_between_members_as_percent_of_their_mean_size": 28.4}}}, {"quantity": "adsorption energy, in eV", "methods_and_checks": ["Plane-wave PAW in the DFT code. Sites and paths were searched on a learned potential that was corrected to each member's first method, and were converged in every semilocal one, while any hybrid's values are single points. An adsorption energy is from the clean slab and the free atom, and is negative where the atom binds. Against 26 measured adsorption energies of metal atoms, nearly all on metals, r²SCAN+rVV10's median error is 26% (0.53 eV; always guessing the measured median gives 15%), and it binds too strongly in 21. That misses our mark of 10%."], "members": [{"member": "none", "note": "Its own record lists a doubt.", "PBEsol": -3.428, "r²SCAN+rVV10": -3.449, "RPBE": -2.582}, {"member": "1 Co layer", "note": "Its own record lists a doubt, and the adatom is only metastable on the surface.", "PBEsol": -3.574, "r²SCAN+rVV10": -3.444, "RPBE": -2.684}, {"member": "2 Co layers", "note": "Its own record lists a doubt, and the adatom is only metastable on the surface.", "PBEsol": -3.373, "r²SCAN+rVV10": -3.431, "RPBE": -2.523}, {"member": "1 Cu layer", "note": "Its own record lists a doubt.", "PBEsol": -3.293, "r²SCAN+rVV10": -3.357, "RPBE": -2.471}, {"member": "2 Cu layers", "note": "Its own record lists a doubt.", "PBEsol": -3.111, "r²SCAN+rVV10": -3.165, "RPBE": -2.32}, {"member": "1 Ru layer", "note": "Its own record lists a doubt.", "PBEsol": -3.673, "r²SCAN+rVV10": -3.706, "RPBE": -2.843}, {"member": "2 Ru layers", "note": "Its own record lists a doubt.", "PBEsol": -3.48, "r²SCAN+rVV10": -3.499, "RPBE": -2.675}, {"member": "1 Ir layer", "note": "Its own record lists a doubt.", "PBEsol": -3.542, "r²SCAN+rVV10": -3.646, "RPBE": -2.76}, {"member": "2 Ir layers", "note": "Its own record lists a doubt.", "PBEsol": -3.625, "r²SCAN+rVV10": -3.706, "RPBE": -2.824}], "agreement": {"margin": 0.02, "all methods": {"on_each_member's_sign": {"agree": 9, "disagree": 0}, "on_each_pair's_order": {"agree": 30, "disagree": 2, "too_close_to_tell": 4}}, "r²SCAN+rVV10 against PBEsol": {"on_each_member's_sign": {"agree": 9, "disagree": 0}, "on_each_pair's_order": {"agree": 30, "disagree": 2, "too_close_to_tell": 4}, "mean_difference": -0.0338, "mean_absolute_difference_as_percent_of_the_mean_size": 1.8, "mean_absolute_difference_in_changes_between_members_as_percent_of_their_mean_size": 32.8}, "RPBE against PBEsol": {"on_each_member's_sign": {"agree": 9, "disagree": 0}, "on_each_pair's_order": {"agree": 33, "disagree": 1, "too_close_to_tell": 2}, "mean_difference": 0.824, "mean_absolute_difference_as_percent_of_the_mean_size": 23.8, "mean_absolute_difference_in_changes_between_members_as_percent_of_their_mean_size": 19.3}}}, {"quantity": "barrier for exchange with a surface atom, in eV", "methods_and_checks": ["Plane-wave PAW in the DFT code. Sites and paths were searched on a learned potential that was corrected to each member's first method, and were converged in every semilocal one, while any hybrid's values are single points. In an exchange the adatom takes a surface atom's place, and that atom becomes the adatom. On flat faces, mostly of metals, r²SCAN+rVV10's barriers have a median error of 26% against 87 measurements, which misses our mark of 20%. No strained, capped, alloyed or partly covered metal was among them."], "members": [{"member": "1 Co layer", "note": "Its own record lists a doubt, and the adatom is only metastable on the surface.", "PBEsol": 0.562, "r²SCAN+rVV10": 0.603, "RPBE": 0.756}, {"member": "2 Co layers", "note": "Its own record lists a doubt, and the adatom is only metastable on the surface.", "PBEsol": 0.546, "r²SCAN+rVV10": 0.415, "RPBE": 0.725}], "agreement": {"margin": 0.02, "all methods": {"on_each_member's_sign": {"agree": 2, "disagree": 0}, "on_each_pair's_order": {"agree": 0, "disagree": 0, "too_close_to_tell": 1}}, "r²SCAN+rVV10 against PBEsol": {"on_each_member's_sign": {"agree": 2, "disagree": 0}, "on_each_pair's_order": {"agree": 0, "disagree": 0, "too_close_to_tell": 1}, "mean_difference": -0.045, "mean_absolute_difference_as_percent_of_the_mean_size": 15.5, "mean_absolute_difference_in_changes_between_members_as_percent_of_their_mean_size": null}, "RPBE against PBEsol": {"on_each_member's_sign": {"agree": 2, "disagree": 0}, "on_each_pair's_order": {"agree": 0, "disagree": 0, "too_close_to_tell": 1}, "mean_difference": 0.186, "mean_absolute_difference_as_percent_of_the_mean_size": 33.7, "mean_absolute_difference_in_changes_between_members_as_percent_of_their_mean_size": null}}}]}